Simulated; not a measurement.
{"what": "The passage of one Sc atom through monolayer h-BN with a four-atom hole (one N and its three neighbours) whose 6 rim atoms each carry one H.", "series": ["Metals through monolayer h-BN with a four-atom hole (one N and its three neighbours) whose 6 rim atoms each carry one H (the metal changes)", "Sc through openings in monolayer h-BN (the opening changes)"], "method": "Plane-wave PAW DFT in our DFT code, with a smooth cutoff about 510 eV, Gaussian smearing of 0.01 eV, a dipole correction and a search for lower electronic states at each minimum and top. Structures, and every value that names no other method, are from r²SCAN+rVV10 on Γ alone, at its own lattice constant. The values of HSE06+rVV10, rev-vdW-DF2, RPBE are single points at those structures, and not their own minima or saddles. HSE06's rVV10 has our DFT code's own fitted damping. RPBE has no dispersion. The periodic cell is neutral, with one guest, and the sheet free-standing, with no substrate, metal film or field. Energies are static, with no zero-point or thermal terms, and with collinear spin and no spin–orbit coupling.", "search": "The learned potential PET-MAD-S 1.6 proposed the structures: it dropped the atom on up to ten spots of each face (or of one, where they're alike) and put it at 16 random places in the sheet, all within 3.1 Å of the defect's middle, and relaxed 1 way through, of which 1 had its minima relaxed in DFT. The minima and tops given here were then relaxed in r²SCAN+rVV10, with every atom free and the cell fixed, the tops by a climbing elastic band. The atom was also dropped into the widest channel in r²SCAN+rVV10 itself. The path is the lowest over all those hops, which may be joined through copies by symmetry. Hops that looked far lower than the highest weren't climbed. No path was tried on which the atom stays behind in place of one of the sheet's, so a lower route may exist.", "lab_check": "The barriers are unchecked, as we found no measured one for a metal's passage through a known opening. Against related measurements, mostly on supported sheets or bulk crystals, r²SCAN+rVV10 missed two of our marks. Taking a top under the free atom's energy plus 0.3 eV as passable, it gave 4 of 5 reported outcomes (3 of them inferred with DFT's help), but not the only one that was blocked, Au at bilayer silica. For K on graphene it gave a binding 46% (0.46 eV) stronger, and a height just over 7% lower, than those on graphite, against marks of 25% and 7%. It met our marks on 6 bond lengths in graphene's holes (1.2% off on average; 4 are EXAFS fits of N-doped carbon powders) and on adatoms' sites and magnetism (5 of 6 right, but not Co's site).", "known_errors": "The search can miss a lower path or minimum. A second one, with other random starts and twice the effort, moved 5 of 58 random cases' barriers by over 0.1 eV: one down by 0.4 eV (53%), and four up by 8 to 14%. Another learned potential led DFT to a barrier over 0.1 eV lower in 2 of 27 (by 4 to 5%), and to such a deeper minimum in 1 of 28 (by 7% of its binding). Cells about twice as large moved 10 barriers by 0.05 eV on average (1.5% of their mean, but 45% of the smallest), and their binding energies by up to 7%, though the cases that depend most on the k-mesh weren't among them. In 4 cases VASP, on the same structures, differed by up to 0.02 eV in the barrier (at most 8%) and up to 0.13 eV in the binding energy (29% of that one).", "definitions": "A minimum counts if the guest has pulled none of the sheet's atoms from its place and lies within 3.9 Å of the defect's axis, or else only where no other was found. A landing is the lowest such one that an atom dropped from that side relaxed into, which can lie within the sheet, or at which the proposed paths stopped at over 0.5 Å from the middle on that side, if the way from there has the same top. A barrier is the path's top over that landing, so it leaves out the energy to get away again afterwards. The binding energy is the free atom's and the empty sheet's, less that of the deepest minimum that counts, which needn't lie on the path. A height is over the sheet's middle plane, as that lies about the atom. The solid metal is hcp Sc.", "empty_sheet": {"cell": "B33N35H6", "unstrained_lattice_constant_A": 2.499, "faces_are_alike": true, "widest_straight_channel_radius_to_the_nuclei_A": 1.78, "buckling_A": 1.79, "cell_moment_muB": {"r²SCAN+rVV10": 0.0, "HSE06+rVV10": 0.0, "rev-vdW-DF2": 0.0, "RPBE": 0.0}, "highest_filled_and_lowest_empty_level_from_the_upper_vacuum_eV": {"r²SCAN+rVV10": [-5.99, -0.99], "HSE06+rVV10": [-6.55, -1.15]}, "about": "This is the lowest form that was found from starts near the plain cut. One whose atoms have hopped to other sites could be lower.", "largest_move_as_the_opening_relaxed_A": 1.51}, "free_atom_moment_muB": {"r²SCAN+rVV10": 1.0, "HSE06+rVV10": 1.0, "rev-vdW-DF2": 1.0, "RPBE": 1.0}, "outcome": "A trap lies on the path, out of which the atom has to climb about 2.8 eV in r²SCAN+rVV10, more than the barrier from above.", "energies": {"barrier_from_above_eV": {"r²SCAN+rVV10": 0.75, "HSE06+rVV10": 1.04, "rev-vdW-DF2": 0.65, "RPBE": 0.93}, "binding_energy_eV": {"r²SCAN+rVV10": 0.6, "HSE06+rVV10": 0.37, "rev-vdW-DF2": 0.59, "RPBE": -0.07}, "top_over_the_free_atom_eV": {"r²SCAN+rVV10": 0.23, "HSE06+rVV10": 0.62, "rev-vdW-DF2": 0.15, "RPBE": 0.9}, "top_over_the_deepest_minimum_eV": {"r²SCAN+rVV10": 0.83, "HSE06+rVV10": 0.99, "rev-vdW-DF2": 0.75, "RPBE": 0.82}, "deepest_minimum_over_the_solid_metal_eV": {"r²SCAN+rVV10": 3.59}, "top_over_the_solid_metal_eV": {"r²SCAN+rVV10": 4.42}, "deepest_minimum_over_an_adatom_on_the_perfect_sheet_eV": {"r²SCAN+rVV10": 0.05, "HSE06+rVV10": -0.08, "rev-vdW-DF2": -0.06, "RPBE": 0.01}, "top_over_an_adatom_on_the_perfect_sheet_eV": {"r²SCAN+rVV10": 0.88, "HSE06+rVV10": 0.91, "rev-vdW-DF2": 0.69, "RPBE": 0.83}}, "agreement": {"barrier_from_above": "The 4 functionals span 0.39 eV (52% of r²SCAN+rVV10's value), and agree on the sign.", "binding_energy": "The 4 functionals span 0.67 eV (112% of r²SCAN+rVV10's value), and differ in sign.", "top_over_the_free_atom": "The 4 functionals span 0.75 eV (326% of r²SCAN+rVV10's value), and agree on the sign."}, "landing_from_above": {"height_A": 2.52, "nearest_neighbours_A": {"N": [2.35]}, "guest_hirshfeld_moment_muB": 0.93, "guest_bader_charge_e": 0.16, "largest_move_of_a_sheet_atom_A": 0.19, "cell_moment_muB": {"r²SCAN+rVV10": 1.0, "HSE06+rVV10": 1.0, "rev-vdW-DF2": 1.0, "RPBE": 1.0}, "highest_filled_and_lowest_empty_level_from_the_upper_vacuum_eV": {"r²SCAN+rVV10": [-3.46, -2.27], "HSE06+rVV10": [-3.67, -1.76]}}, "deepest_minimum": {"height_A": 1.74, "nearest_neighbours_A": {"N": [2.35, 2.35], "B": [2.64, 2.65]}, "guest_hirshfeld_moment_muB": 0.66, "guest_bader_charge_e": 0.46, "largest_move_of_a_sheet_atom_A": 1.67, "cell_moment_muB": {"r²SCAN+rVV10": 1.0, "HSE06+rVV10": 1.0, "rev-vdW-DF2": 1.0, "RPBE": 1.0}, "highest_filled_and_lowest_empty_level_from_the_upper_vacuum_eV": {"r²SCAN+rVV10": [-3.29, -2.1], "HSE06+rVV10": [-3.44, -1.85]}}, "top_of_the_path": {"height_A": 0.09, "nearest_neighbours_A": {"H": [2.24], "N": [2.28, 2.31, 2.42], "B": [2.55]}, "guest_hirshfeld_moment_muB": 0.77, "guest_bader_charge_e": 0.63, "largest_move_of_a_sheet_atom_A": 1.0, "cell_moment_muB": {"r²SCAN+rVV10": 1.0, "HSE06+rVV10": 1.0, "rev-vdW-DF2": 1.0, "RPBE": 1.0}, "highest_filled_and_lowest_empty_level_from_the_upper_vacuum_eV": {"r²SCAN+rVV10": [-2.48, -1.43], "HSE06+rVV10": [-2.78, -1.23]}, "energy_of_bending_the_sheet_alone_eV": 1.62}, "lower_minimum_with_an_atom_of_the_sheet_out_of_its_place": {"under_the_deepest_that_counts_eV": 2.21, "height_A": 1.58, "from_the_axis_A": 1.42, "nearest_neighbours_A": {"H": [1.87], "N": [2.04, 2.25]}, "sheet_bonds_opened": ["H–N from 1.01 to 3.33 Å"]}, "path": {"about": "From above to below, in r²SCAN+rVV10. Energies count from the landing from above, and the images' include the smearing's entropy.", "steps": [{"minimum_eV": 0.0, "height_A": 2.52, "nearest_neighbours_A": {"N": [2.35]}}, {"hop": "climbed", "top_eV": 0.47, "images_height_A": [2.52, 1.98, 1.74, 0.78, 0.46], "images_eV": [0.0, -0.02, -0.08, 0.47, 0.47], "images_cell_moment_muB": [1.0, 1.0, 1.0, 1.0, 1.0], "its_dips_relaxed": [{"minimum_eV": -0.08, "height_A": 1.74, "nearest_neighbours_A": {"N": [2.35, 2.35], "B": [2.64, 2.65]}}]}, {"minimum_eV": 0.47, "height_A": 0.46, "nearest_neighbours_A": {"H": [2.24, 2.24], "N": [2.27, 2.27]}}, {"hop": "climbed", "top_eV": 0.75, "images_height_A": [0.46, -0.0, -0.17, 0.09, 0.09, -0.44, -1.71, -1.13, -0.31], "images_eV": [0.47, 0.63, 0.72, 0.7, 0.75, 0.46, -0.03, 0.47, -2.18], "images_cell_moment_muB": [1.0, 1.0, 1.0, 1.0, 1.0, 1.0, 1.0, 1.0, 1.0], "its_dips_relaxed": [{"minimum_eV": -0.08, "height_A": -1.74, "nearest_neighbours_A": {"N": [2.34, 2.35], "B": [2.64, 2.66]}}]}, {"minimum_eV": -2.18, "height_A": -0.31, "nearest_neighbours_A": {"H": [1.88], "N": [2.03, 2.29], "B": [2.67]}}, {"hop": "climbed", "top_eV": 0.5, "images_height_A": [-0.31, 0.24, 1.5, 0.75, 1.48, 2.05, 1.1, -1.01, -0.46], "images_eV": [-2.18, -1.77, -1.75, -0.97, -2.27, -1.7, -1.56, 0.5, 0.47], "images_cell_moment_muB": [1.0, 1.0, 1.0, 1.0, 1.0, 1.0, 1.0, 1.0, 1.0], "its_dips_relaxed": [{"minimum_eV": -2.29, "height_A": 1.58, "nearest_neighbours_A": {"H": [1.87], "N": [2.04, 2.25]}}]}, {"minimum_eV": 0.47, "height_A": -0.46, "nearest_neighbours_A": {"H": [2.24, 2.24], "N": [2.27, 2.27]}}, {"hop": "a copy of another by symmetry", "top_eV": 0.47, "images_height_A": [-0.46, -0.78, -1.74, -1.98, -2.52], "images_eV": [0.47, 0.47, -0.08, -0.02, 0.0], "images_cell_moment_muB": [1.0, 1.0, 1.0, 1.0, 1.0], "its_dips_relaxed": [{"minimum_eV": -0.08, "height_A": -1.74, "nearest_neighbours_A": {"N": [2.35, 2.35], "B": [2.64, 2.65]}}]}, {"minimum_eV": 0.0, "height_A": -2.52, "nearest_neighbours_A": {"N": [2.35]}}], "crosses_this_far_from_the_axis_A": 0.4}, "structures": {"about": "Cartesian positions in Å, from r²SCAN+rVV10, of the guest and of 24 of the sheet's atoms about its way.", "cell": [[14.996, 0.0, 0.0], [-7.498, 12.987, 0.0], [0.0, 0.0, 14.0]], "empty": ["B -2.49 2.89 -0.25", "N -1.26 2.27 -0.64", "B 1.25 -3.62 0.19", "N 1.32 -2.20 0.01", "N 2.57 -0.04 -0.01", "B 0.00 2.96 -0.64", "N 1.26 2.33 -0.90", "N 0.00 4.36 -0.31", "B 2.54 -1.47 0.00", "B 3.76 0.72 -0.18", "B 2.51 2.92 -0.52", "N 3.74 2.17 -0.34", "B -3.75 0.71 0.24", "N -2.59 -0.04 0.63", "N -3.72 2.15 -0.01", "B -1.27 -3.64 0.52", "B -2.57 -1.48 0.64", "N -1.39 -2.25 0.89", "H -0.58 -1.79 1.28", "H -1.76 0.47 0.88", "H -1.28 1.29 -0.89", "H 1.27 1.40 -1.28", "H 1.71 0.46 0.17", "H 0.46 -1.71 -0.17"], "landing_from_above": ["Sc 2.00 0.22 2.40", "B -2.49 2.89 -0.23", "N -1.26 2.27 -0.64", "B 1.25 -3.62 0.14", "N 1.32 -2.20 -0.06", "N 2.56 -0.03 0.13", "B -0.01 2.96 -0.65", "N 1.26 2.33 -0.93", "N 0.00 4.36 -0.31", "B 2.53 -1.48 0.02", "B 3.78 0.74 -0.14", "B 2.51 2.92 -0.54", "N 3.75 2.16 -0.37", "B -3.75 0.71 0.26", "N -2.59 -0.05 0.66", "N -3.72 2.15 0.02", "B -1.27 -3.63 0.50", "B -2.56 -1.48 0.64", "N -1.38 -2.25 0.88", "H -0.60 -1.79 1.33", "H -1.76 0.44 0.96", "H -1.28 1.28 -0.83", "H 1.25 1.44 -1.41", "H 1.68 0.46 -0.02", "H 0.45 -1.70 -0.14"], "deepest_minimum": ["Sc 1.78 1.01 1.20", "B -2.52 2.91 -0.06", "N -1.30 2.30 -0.50", "B 1.26 -3.64 -0.06", "N 1.34 -2.28 -0.50", "N 2.58 -0.10 -0.70", "B -0.05 2.98 -0.42", "N 1.20 2.29 -0.68", "N -0.01 4.37 -0.09", "B 2.55 -1.53 -0.43", "B 3.80 0.70 -0.47", "B 2.51 2.94 -0.47", "N 3.74 2.16 -0.48", "B -3.75 0.72 0.37", "N -2.58 -0.04 0.69", "N -3.74 2.16 0.17", "B -1.25 -3.61 0.37", "B -2.54 -1.47 0.60", "N -1.33 -2.22 0.70", "H -0.49 -1.72 1.00", "H -1.74 0.43 0.99", "H -1.31 1.31 -0.69", "H 1.11 1.59 -1.40", "H 1.96 0.16 -1.45", "H 0.48 -1.79 -0.69"], "top_of_the_path": ["Sc 0.15 0.55 -0.09", "B -2.48 2.88 -0.33", "N -1.24 2.25 -0.81", "B 1.27 -3.65 0.39", "N 1.34 -2.23 0.36", "N 2.49 0.00 0.24", "B 0.01 3.00 -0.78", "N 1.27 2.31 -1.03", "N 0.01 4.38 -0.42", "B 2.53 -1.47 0.22", "B 3.73 0.72 -0.11", "B 2.51 2.92 -0.54", "N 3.73 2.16 -0.32", "B -3.73 0.71 0.17", "N -2.58 -0.04 0.63", "N -3.70 2.14 -0.09", "B -1.28 -3.65 0.62", "B -2.58 -1.49 0.65", "N -1.43 -2.27 1.03", "H -0.72 -1.79 1.57", "H -1.91 0.43 1.25", "H -1.35 1.52 -1.55", "H 1.32 1.62 -1.80", "H 2.04 0.37 1.11", "H 0.44 -1.78 0.32"]}, "run_times": ["relaxation with r²SCAN+rVV10 in our DFT code (2 atoms): 4 s on 8 vCPUs (AMD EPYC).", "starting structures, relaxed by the learned potential PET-MAD-S 1.6 (74 atoms): 88 s on 4 vCPUs (AMD EPYC).", "r²SCAN+rVV10 relaxations in our DFT code, with searches for lower electronic states, 20 runs (74 to 75 atoms): 35 to 716 s each on 16 vCPUs (AMD EPYC, AMD EPYC 9755, Intel Xeon, Intel Xeon 6975P-C).", "a search for resting places and paths, by the learned potential PET-MAD-S 1.6 (75 atoms): 1,432 s on 8 vCPUs (AMD EPYC).", "r²SCAN+rVV10 climbing elastic band in our DFT code, with a search for lower electronic states at its top, 3 runs (75 atoms): 1,177 to 8,276 s each on 16 vCPUs (AMD EPYC, Intel Xeon, Intel Xeon 6975P-C).", "single points in our DFT code, with searches for lower electronic states, by r²SCAN+rVV10, rev-vdW-DF2, RPBE, 5 runs (1 to 75 atoms): 43 to 465 s each on 16 vCPUs (AMD EPYC, Intel Xeon).", "HSE06+rVV10 single point in our DFT code, started from r²SCAN+rVV10's, with searches for lower electronic states, 3 runs (75 atoms): 23 to 30 s each on one H100.", "single points in our DFT code, with searches for lower electronic states, by r²SCAN+rVV10 (74 atoms): 39 s on 16 vCPUs (AMD EPYC 9755).", "HSE06+rVV10 single point in our DFT code, started from r²SCAN+rVV10's, with searches for lower electronic states, 2 runs (1 to 74 atoms): 18 to 24 s each on one H200.", "r²SCAN+rVV10 relaxation of the solid metal in our DFT code (2 atoms): 41 s on 8 vCPUs (Intel Xeon)."]}